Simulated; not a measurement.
{"formula": "CsAgCaBr4", "space_group": "P2_1/m", "property": "relaxed structure and formation energy", "method": {"name": "r²SCAN+rVV10", "program": "dft"}, "notes": ["A learned potential took the relaxation's first steps, and DFT finished it. No distortion of lower symmetry was looked for, except any that an order of spins or orbitals brings, so the crystal may be unstable against one.", "The hull is built from a list of measured and predicted phases of these elements, in the same method. Most of those were relaxed by a learned potential and then loosely by DFT, which in a few left the potential's cell as it was.", "In our tests the cohesive energies of 22 transition metals missed by 0.4 eV per atom on average, and a compound carries its elements' errors in proportion.", "A label such as Br1 counts that element's sites, in the structure's order.", "The formation energy is relative to bcc Cs, fcc Ag, fcc Ca and solid Br₂.", "Our list of phases has no other structure of this formula, so none was compared.", "r²SCAN+rVV10 puts Cu's and Ag's filled d levels too high, so such a compound's gap is typically 1 to 2 eV too narrow, and can close."], "values": {"formation_energy_eV_per_atom": -1.676, "energy_above_hull_meV_per_atom": 60, "cohesive_energy_eV_per_atom": 3.4, "band_gap_eV": 3.62, "gap_is_direct": false, "least_direct_gap_eV": 3.7, "density_g_per_cm3": 4.27, "volume_Å3_per_atom": 33.34, "magnetic_order": "none", "dimensions_of_bonding": 3, "is_polar": false, "nearest_neighbours_Å": {"Ag–Br": 2.62, "Ca–Br": 2.83, "Cs–Br": 3.42}, "neighbours": {"Cs": "9 Br at 3.42 to 3.95 Å and 1 Ag at 3.67 Å", "Ag": "4 Br (1 at 2.62, 1 at 2.64 and 2 at 2.73 Å) [AgBr₄ tetrahedron, angles 90 to 119°]", "Ca": "6 Br at 2.83 to 3.02 Å [CaBr₆ trigonal prism]", "Br1": "1 Ag at 2.62 Å, 1 Ca at 2.83 Å and 1 Cs at 3.42 Å", "Br2": "1 Ag at 2.64 Å, 1 Ca at 3.02 Å and 4 Cs (2 at 3.87, 1 at 3.89 and 1 at 3.95 Å)", "Br3": "1 Ag at 2.73 Å, 2 Ca at 2.91 and 3.00 Å and 2 Cs at 3.69 and 3.71 Å"}, "shortest_distances_of_other_pairs_Å": {"Ag–Ca": 3.55}, "lowest_mixture_of_other_formulas": [{"formula": "CsCaBr3", "space_group": "I4/mcm", "share_of_atoms": 0.714, "formation_energy_eV_per_atom": -2.256, "structure_is_by_analogy": true}, {"formula": "AgBr", "space_group": "Fm-3m", "share_of_atoms": 0.286, "formation_energy_eV_per_atom": -0.436, "structure_is_from": "the Materials Project"}], "energy_above_that_mixture_meV_per_atom": 60}, "structure": {"cell": {"a": 7.032, "b": 7.395, "c": 9.031, "beta": 96.28}, "sites": [["Cs", "2e", 0.2069, 0.25, 0.0465], ["Ag", "2e", 0.3568, 0.25, 0.6692], ["Ca", "2e", 0.8226, 0.25, 0.5511], ["Br", "2e", 0.4494, 0.25, 0.3963], ["Br", "2e", 0.6752, 0.25, 0.8534], ["Br", "4f", 0.089, 0.51, 0.7002]], "relaxed_in": "r²SCAN+rVV10", "before_relaxation": {"source": "a calculated one from the Alexandria database", "space_group": "P2_1/m", "cell": {"a": 7.294, "b": 7.618, "c": 9.183, "beta": 94.85}, "sites": [["Cs", "2e", 0.2229, 0.25, 0.0542], ["Ag", "2e", 0.3456, 0.25, 0.6594], ["Ca", "2e", 0.8244, 0.25, 0.5491], ["Br", "2e", 0.4681, 0.25, 0.3959], ["Br", "2e", 0.6595, 0.25, 0.8376], ["Br", "4f", 0.0839, 0.505, 0.6971]]}}, "notes_on_the_results": {"notes": ["Through its 4 Br, Ag shares edges with 2 Ca, and corners with 2 Ca. Through its 6 Br, Ca shares edges with 2 Ag and 2 Ca, and corners with 2 Ag. That count leaves out Cs.", "No moments survive from a start with parallel spins.", "The band gap is indirect, from the zone-boundary point k = (0.5, 0, −0.5) to Γ. The least direct gap lies at Γ. Here k is in the reciprocal axes of the conventional cell."], "on_the_method": {"known_error": "On compounds with a large volume per atom in our tests, it missed measured formation enthalpies by 0.06 eV per atom and volumes by 1.7% on average. Its competing phases and elements may have used any of our builds. Put on one zero, their energies agreed within 0.13 meV per atom in nine of ten, but about one magnetic run in fifty ended in another state."}}, "run_times": {"relaxation_and_ground_state": ["The learned potential PET-MAD, first guess at the structure, which DFT may not use (14 atoms): 11 s on 4 vCPUs (AMD EPYC).", "r²SCAN+rVV10 single point (14 atoms, 24 k-points, spin-polarised): 11 s on 4 vCPUs (AMD EPYC).", "r²SCAN+rVV10 single point (14 atoms, 90 k-points): 14 s on 16 vCPUs (Intel Xeon).", "r²SCAN+rVV10 relaxation (14 atoms, 24 k-points, 6 steps): 10 s on 16 vCPUs (Intel Xeon).", "r²SCAN+rVV10 single point with band energies, 2 runs (14 atoms, 24 k-points): 10 s (bands at 20 k-points) and 13 s (bands at 74 k-points) on 16 vCPUs (Intel Xeon).", "Together these used 14 vCPU-minutes."]}}